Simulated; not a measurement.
{"formula": "ZrTe3O8", "space_group": "Ia-3", "property": "dielectric response", "method": {"name": "r²SCAN perturbation theory, at 0 K", "program": "dft", "known_error": "In our tests against measurements, in r²SCAN, electronic permittivities under 5, in transition metals' compounds, were typically 10% off (4 crystals)."}, "notes": ["The indices and the reflectance, at normal incidence, hold well below the gap and above the vibrations, and the polarisability is by Clausius and Mossotti's relation.", "Tensors have x along a and y in the plane of a and b, and a Born tensor is that of the atom at its site's listed position, with a row for each direction of the field. An element's sites are numbered in the structure's order.", "The listed frequencies are harmonic, at Γ and transverse, with each degenerate set given once, and a negative one is imaginary. Stability away from Γ wasn't calculated.", "The values leave out spin–orbit coupling.", "The remaining notes are on the crystal's structure and ground state.", "The gap in r²SCAN is typically 20 to 30% too narrow, by our tests.", "With spin–orbit coupling a gap in r²SCAN is usually too narrow, so it needn't be nearer the real one than the gap without."], "caution": "The crystal's structure or ground state is in some doubt; see the notes after the results.", "values": {"static_permittivity": null, "electronic_permittivity": 4.35, "ionic_permittivity": null, "refractive_index": 2.09, "principal_refractive_indices": [2.085, 2.085, 2.085], "birefringence": 0.0, "reflectance_below_the_gap": 0.124, "electronic_polarisability_Å3_per_formula_unit": 23.3, "static_permittivity_tensor": null, "electronic_permittivity_tensor": [[4.35, 0, 0], [0, 4.35, 0], [0, 0, 4.35]], "born_charges_e": [{"site": "Zr", "mean": 6.11, "tensor": [[6.11, 0.94, -0.23], [-0.23, 6.11, 0.94], [0.94, -0.23, 6.11]]}, {"site": "Te", "mean": 4.25, "tensor": [[2.72, 0, 0], [0, 5.06, -1.01], [0, -1.94, 4.96]]}, {"site": "O1", "mean": -2.57, "tensor": [[-2.57, 0.22, 1.39], [1.39, -2.57, 0.22], [0.22, 1.39, -2.57]]}, {"site": "O2", "mean": -2.28, "tensor": [[-1.73, -0.05, 0.29], [-0.53, -3.27, -1.65], [-0.06, -0.98, -1.86]]}], "infrared_active_frequencies_cm-1": [-74, 74, 80, 112, 127, 145, 181, 217, 231, 254, 287, 326, 364, 404, 462, 515, 662, 702, 775], "permittivity_that_each_adds": null, "other_optical_frequencies_cm-1": [-69, 69, 83, 98, 103, 114, 114, 148, 149, 175, 187, 194, 207, 218, 228, 259, 278, 292, 298, 308, 333, 341, 344, 351, 383, 409, 434, 463, 474, 516, 520, 540, 707, 758, 774, 780, 782, 864, 874], "highest_polar_longitudinal_frequency_cm-1": 816}, "structure": {"cell": {"a": 11.391}, "sites": [["Zr", "8a", 0, 0, 0], ["Te", "24d", 0.203, 0, 0.25], ["O", "16c", 0.1667, 0.1667, 0.1667], ["O", "48e", 0.0637, 0.1394, 0.5996]], "relaxed_in": "r²SCAN", "starting_structure": "a measured one from the Crystallography Open Database"}, "ground_state": {"method": "r²SCAN", "program": "dft", "energy_above_hull_meV_per_atom": 0, "magnetic_order": "none"}, "notes_on_the_results": {"notes": ["The static permittivity is too unsure to count as a result. A vibration at Γ is imaginary, at 74i cm⁻¹, so in r²SCAN the crystal would distort, unless zero-point motion or heat holds it. The ions' response holds only at a minimum. Moving the atoms along the vibration at 74i cm⁻¹ would lower the space group to Iba2 or R3, or further, depending on how its components are combined. From the electrons and the real vibrations alone, the static permittivity would be 18.0.", "The lowest optical vibration's kinetic energy is 84% Te and 11% O, and the highest one's 94% O.", "The structure's symmetry forbids piezoelectricity.", "The remaining notes are on the crystal's structure and ground state.", "The ground state's band edges weren't searched for again with spin–orbit coupling, so its gap with that may be too wide."]}, "run_times": {"this_property": ["r²SCAN DFPT Γ-point phonons, permittivity and Born charges with their ground state (48 atoms, 3×3×3 k-mesh, further k-points of its own for the field's response): 2.7 min on 16 vCPUs (AMD EPYC)."]}}